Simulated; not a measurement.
{"formula": "CdGa4Sb4Se", "space_group": "R3m", "property": "point defect", "of": {"defect": "Sb on Se's site"}, "method": {"name": "HSE06 supercell at one k-point, with the atoms held where r²SCAN+rVV10 left them after a search in PBEsol, and corrected for its size", "program": "VASP 6.6.1, with our DFT code for the band gap and the permittivities, and pydefect 0.10.1 for the correction"}, "notes": ["Only the nearest neighbours are listed, so longer bonds may be left out.", "A shallow level's depth isn't the hybrid's own, since the model takes its mass and permittivity from the study in r²SCAN.", "The remaining notes are on the crystal's structure and ground state.", "The ground state's two gaps alone don't show whether spin–orbit coupling has inverted the bands.", "With spin–orbit coupling a gap in r²SCAN+rVV10 is usually too narrow, unless the bands are inverted, so it needn't be nearer the real one than the gap without."], "caution": "Some of these results are doubtful; see the notes after them.", "structure": {"cell": {"a": 4.312, "c": 53.007}, "sites": [["Cd", "3a", 0, 0, 0], ["Ga", "3a", 0, 0, 0.1981], ["Ga", "3a", 0, 0, 0.3986], ["Ga", "3a", 0, 0, 0.5979], ["Ga", "3a", 0, 0, 0.7982], ["Sb", "3a", 0, 0, 0.1481], ["Sb", "3a", 0, 0, 0.5479], ["Sb", "3a", 0, 0, 0.7481], ["Sb", "3a", 0, 0, 0.9478], ["Se", "3a", 0, 0, 0.3526]], "relaxed_in": "r²SCAN+rVV10", "starting_structure": "a calculated one, made by putting other elements into a structure from the Materials Project or the Crystallography Open Database and relaxing it with the learned potential PET-OMat"}, "values": {"host_band_gap_eV": 0.8, "stable_charges": [0, -1], "transition_levels": [{"charges": "0/-1", "above_valence_band_eV": 0.03, "below_conduction_band_eV": 0.77, "kind": "shallow acceptor"}]}, "ground_state": {"method": "r²SCAN+rVV10", "program": "our DFT code", "energy_above_hull_meV_per_atom": 7, "magnetic_order": "none"}, "notes_on_the_results": {"notes": ["Charges from +1 to −1 were calculated, in a supercell of 70 atoms whose images lie 11.4 Å apart. There, at one mean-value k-point, away from Γ, VASP relaxed eight defect structures with PBEsol, and then, with r²SCAN+rVV10, the best at each charge that the defect held. A relaxation stops, often at its first step in the second functional, once it is predicted to gain under 4 meV more in the first or 8 meV in the second, and that gain is counted. One that runs out of steps may have up to 50 meV left. The size correction (after Kumagai and Oba) uses a static permittivity of 13.3, from our DFT code's perturbation theory with r²SCAN. That functional gives this crystal a direct gap of only 0.47 eV, so the permittivity is a rough one, from a coarse k-mesh that avoids the points of high symmetry.", "VASP then ran HSE06 on two of the defect's structures and on the perfect cell, with the atoms held. Those are the states that were stable in r²SCAN or might become so, and the hybrid hasn't tested any other charge. The valence-band top is the perfect cell's highest level, moved by r²SCAN's step from its k-point to the true top, and the gap of 0.8 eV is HSE06's by our DFT code. These values leave out spin–orbit coupling, which narrows the ground state's gap by 0.21 eV.", "As the Fermi level rises through the gap, the defect's charge goes from 0 to −1. (0/−1) is shallow: no deeper state of its hole was found, and a hydrogen-like model with a calculated band mass of 0.35 free-electron masses binds it by roughly 0.026 eV. No positive state was found to be stable in the gap.", "Counting from the valence-band top, the study from r²SCAN+rVV10's energies, in the same gap, has (0/−1) shallow, about 0.026 eV from the valence-band top by a hydrogen-like model.", "At a charge of −1, it has 1 Ga at 2.54 Å and 3 Cd at 2.72 Å, where Se had 1 Ga at 2.44 Å and 3 Cd at 2.69 Å.", "In HSE06 some of the charge is in a band at a charge of 0, so that state is left out.", "These further numbers aren't settled. A state at a charge of 0 isn't counted, since some of the charge is in a band. If it is counted, then by HSE06's own states, at 0 and −1, (0/−1) lies 0.09 eV inside the valence band. The energy of so spread a hole depends on the cell. At its one k-point, the perfect crystal's highest filled level lies 0.28 eV below the valence-band top, and the hole gains up to 0.07 eV by exchange with itself.", "The remaining notes are on the crystal's structure and ground state.", "In r²SCAN+rVV10, a gap as narrow as this crystal's is often half the real one, or less."], "on_the_method": {"known_error": "This sort of defect wasn't checked systematically, but donors' levels deeper than 0.1 eV were 0.3 eV from measured ones on average, and anion vacancies' 0.5 eV."}}, "run_times": {"this_property": ["Our DFT code, r²SCAN single point, 2 runs (10 atoms): 5 s (49 k-points) and 10 s (169 k-points) on 4 vCPUs (AMD EPYC 9R45).", "Our DFT code, r²SCAN single point with band energies, 2 runs (10 atoms, 100 k-points): 11 s (bands at 20 k-points) and 19 s (bands at 55 k-points) on 4 vCPUs.", "Our DFT code, HSE06 single point with band energies (10 atoms, 64 k-points, bands at 3 k-points): 2.7 min on 16 vCPUs (AMD EPYC).", "Our DFT code, r²SCAN single point with band energies (10 atoms, 100 k-points, bands at 4 k-points): 11 s on 4 vCPUs (AMD EPYC).", "Our DFT code, r²SCAN DFPT permittivity and Born charges with their ground state (10 atoms, 25 k-points): 5.5 min on 4 vCPUs (AMD EPYC).", "Our DFT code, r²SCAN DFPT Γ-point phonons with their ground state (10 atoms, 25 k-points): 6.0 min on 16 vCPUs (AMD EPYC).", "pydefect, finite-size charge corrections, 8 runs: 2 to 3 s each on 4 vCPUs, summing to 23 s.", "Its runs, timed or not, include those on the perfect crystal, and the semilocal search for the defect's structures."]}}